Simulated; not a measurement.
{"formula": "RaSrO2", "space_group": "R-3m", "property": "electric field gradients and quadrupole couplings", "method": {"name": "r²SCAN", "program": "dft", "known_error": "In our tests on 74 crystals, 83 quadrupole couplings of various elements lay typically 10% from the measured ones, and within 25% four times in five, though small ones can be far off."}, "notes": ["The gradients are for atoms at rest. Vzz is the tensor's principal value of largest size. A coupling is the size of eQVzz/h, for the isotope's tabulated quadrupole moment Q (Stone, IAEA, INDC(NDS)-0833, 2021).", "We haven't compared a gradient at Ra with measurement, so the known error doesn't cover it.", "The values leave out spin–orbit coupling.", "The remaining notes are on the crystal's structure and ground state.", "Nearly all the compounds of Ra from which the hull is built are copies of like elements' compounds, so a missing competing phase is likelier than usual.", "The gap in r²SCAN is typically 20 to 30% too narrow, by our tests.", "With spin–orbit coupling a gap in r²SCAN is usually too narrow, so it needn't be nearer the real one than the gap without."], "structure": {"cell": {"a": 3.834, "c": 19.02}, "sites": [["Ra", "3a", 0, 0, 0], ["Sr", "3b", 0, 0, 0.5], ["O", "6c", 0, 0, 0.2424]], "relaxed_in": "r²SCAN", "starting_structure": "a guess, made by putting other elements into another crystal's structure, with its cell estimated from like compounds, by learned potentials and a fit to DFT's volumes"}, "values": {"sites": {"Ra": {"Vzz_1e21_V_per_m2": -25.4, "asymmetry": 0.0}, "Sr": {"Vzz_1e21_V_per_m2": 3.82, "asymmetry": 0.0, "isotope": "87Sr", "quadrupole_coupling_size_MHz": 28.2, "highest_NQR_line_MHz": 4.7}, "O": {"Vzz_1e21_V_per_m2": -0.103, "asymmetry": 0.0, "Vzz_axis": "along c", "isotope": "17O", "quadrupole_coupling_size_MHz": 0.064, "highest_NQR_line_MHz": 0.019}}}, "ground_state": {"method": "r²SCAN", "program": "dft", "energy_above_hull_meV_per_atom": 49, "magnetic_order": "none"}, "notes_on_the_results": {"notes": ["By Löwdin's projections, O's p orbital along the axis of Vzz holds 1.67 electrons, and the two across it 1.67 each on average. These counts move charge from anions to cations, so they compare only between sites with like neighbours, and to about 0.03 electron. In our tests an imbalance of under 0.2 electron followed the gradient poorly."]}, "run_times": {"this_property": ["r²SCAN single point with electric field gradients (4 atoms, 500 k-points): 6 s on 4 vCPUs (Intel Xeon).", "r²SCAN single point (4 atoms, 500 k-points): 12 s on 4 vCPUs (Intel Xeon).", "Together these used 72 vCPU-seconds."]}}